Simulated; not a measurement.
{"formula": "Pd6Au5Sb", "space_group": "Immm", "property": "relaxed structure and formation energy", "method": {"name": "r²SCAN", "program": "dft", "known_error": "On alloys and other crystals with few anions or none in our tests, it missed measured formation enthalpies by 0.05 eV per atom and volumes by 1.5% on average. Its competing phases and elements may have used any of our builds. Put on one zero, their energies agreed within 0.13 meV per atom in nine of ten, but about one magnetic run in fifty ended in another state."}, "notes": ["A learned potential took the relaxation's first steps, and DFT finished it. No distortion of lower symmetry was looked for, except any that an order of spins or orbitals brings, so the crystal may be unstable against one.", "The values with spin–orbit coupling rest on a further run, with no atom moved. All the others leave it out.", "The hull is built from a list of measured and predicted phases of these elements, in the same method. Most of those were relaxed by a learned potential and then loosely by DFT, which in a few left the potential's cell as it was.", "In our tests the cohesive energies of 22 transition metals missed by 0.4 eV per atom on average, and a compound carries its elements' errors in proportion.", "The states at the Fermi level are averaged over about 0.1 eV.", "A label such as Pd1 counts that element's sites, in the structure's order.", "The formation energy is relative to fcc Pd (ferromagnetic in r²SCAN, unlike the real metal; the moments lower that metal by about 10 meV per Pd atom), fcc Au and rhombohedral Sb.", "Our list of phases has no other structure of this formula, so none was compared."], "structure": {"cell": {"a": 4.301, "b": 7.267, "c": 12.67}, "sites": [["Pd", "4g", 0, 0.2728, 0], ["Pd", "8l", 0, 0.2372, 0.3401], ["Au", "2b", 0, 0.5, 0.5], ["Au", "4i", 0, 0, 0.16], ["Au", "4j", 0.5, 0, 0.3149], ["Sb", "2c", 0.5, 0.5, 0]], "relaxed_in": "r²SCAN", "before_relaxation": {"source": "a calculated one from the Alexandria database", "space_group": "Immm", "cell": {"a": 4.359, "b": 7.289, "c": 12.816}, "sites": [["Pd", "4g", 0, 0.2731, 0], ["Pd", "8l", 0, 0.2367, 0.3402], ["Au", "2b", 0, 0.5, 0.5], ["Au", "4i", 0, 0, 0.1601], ["Au", "4j", 0.5, 0, 0.3155], ["Sb", "2c", 0.5, 0.5, 0]]}}, "values": {"formation_energy_eV_per_atom": -0.217, "energy_above_hull_meV_per_atom": 0, "cohesive_energy_eV_per_atom": 3.9, "band_gap_eV": 0.0, "states_at_fermi_level_per_eV_per_atom": 0.27, "unenhanced_sommerfeld_coefficient_mJ_per_K2_per_mol_of_atoms": 0.64, "density_g_per_cm3": 14.64, "volume_Å3_per_atom": 16.5, "magnetic_order": "none", "formation_energy_with_spin_orbit_eV_per_atom": -0.216, "band_gap_with_spin_orbit_eV": 0.0, "states_at_fermi_level_with_spin_orbit_per_eV_per_atom": 0.28, "dimensions_of_bonding": 3, "is_polar": false, "nearest_neighbours_Å": {"Pd–Sb": 2.66, "Pd–Au": 2.74}, "neighbours": {"Pd1": "2 Sb at 2.71 Å, 6 Au (2 at 2.84, 2 at 2.87 and 2 at 2.92 Å) and 4 Pd at 2.96 Å", "Pd2": "1 Sb at 2.66 Å, 7 Au at 2.74 to 2.88 Å and 4 Pd (2 at 2.96 and 2 at 3.14 Å)", "Au1": "8 Pd (4 at 2.78 and 4 at 2.92 Å) and 4 Au at 2.95 Å [cuboctahedron]", "Au2": "8 Pd (2 at 2.84, 2 at 2.86 and 4 at 2.88 Å) and 4 Au (2 at 2.91 and 2 at 2.95 Å) [cuboctahedron]", "Au3": "8 Pd (2 at 2.74, 4 at 2.77 and 2 at 2.87 Å), 2 Au at 2.91 Å and 2 Sb at 3.18 Å", "Sb": "8 Pd (4 at 2.66 and 4 at 2.71 Å) and 4 Au at 3.18 Å"}, "lowest_mixture_of_other_formulas": [{"formula": "Pd5Au2Sb", "space_group": "I4/mmm", "share_of_atoms": 0.607, "formation_energy_eV_per_atom": -0.273, "structure_is_from": "Alexandria"}, {"formula": "Pd3Au8", "space_group": "C2/m", "share_of_atoms": 0.364, "formation_energy_eV_per_atom": -0.099, "structure_is_from": "Alexandria"}, {"formula": "Pd20Sb7", "space_group": "R-3", "share_of_atoms": 0.029, "formation_energy_eV_per_atom": -0.439, "structure_is_from": "the Materials Project"}], "energy_above_that_mixture_meV_per_atom": -3}, "notes_on_the_results": {"notes": ["The relaxed crystal is itself among the listed phases, one from Alexandria.", "No lower state came from starting with parallel spins."]}, "run_times": {"relaxation_and_ground_state": ["The learned potential PET-MAD, first guess at the structure, which DFT may not use (12 atoms): 11 s on 4 vCPUs (AMD EPYC).", "r²SCAN single point, 4 runs (12 atoms): from 15 s (48 k-points, spin-polarised) to 31 s (192 k-points, spin-polarised, light settings) on 4 vCPUs (AMD EPYC), summing to 93 s.", "r²SCAN single point (12 atoms, 480 k-points): 11 s on 16 vCPUs (AMD EPYC).", "r²SCAN relaxation, 2 runs (12 atoms): 16 s (225 k-points, 7 steps) and 22 s (480 k-points, 5 steps) on 16 vCPUs (AMD EPYC).", "r²SCAN single point with band energies (12 atoms, 243 k-points, bands at 193 k-points): 22 s on 16 vCPUs (AMD EPYC).", "r²SCAN single point with density of states (12 atoms, 135 k-points, 1,080-point k-mesh for the density of states): 16 s on 16 vCPUs (AMD EPYC).", "r²SCAN+SOC single point with density of states (12 atoms, 135 k-points, 1,080-point k-mesh for the density of states): 51 s on 16 vCPUs (AMD EPYC).", "Together these used 44 vCPU-minutes."]}}